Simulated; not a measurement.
{"formula": "TlTiSnCl6", "space_group": "C2/c", "property": "relaxed structure and formation energy", "method": {"name": "r²SCAN+U+rVV10 (U = 1.4 eV on Ti)", "program": "our DFT code", "known_error": "On oxides and halides with a U in our tests, it missed measured formation enthalpies by 0.03 eV per atom and volumes by 2% on average. Its competing phases and elements may have used any of our builds. Put on one zero, their energies agreed within 0.13 meV per atom in nine of ten, but about one magnetic run in fifty ended in another state."}, "notes": ["A learned potential took the relaxation's first steps, and DFT finished it. No distortion of lower symmetry was looked for, except any that an order of spins or orbitals brings, so the crystal may be unstable against one.", "The values with spin–orbit coupling rest on a further run, with no atom moved and the spins started along c. All the others leave it out. In our tests on six compounds, our DFT code and VASP differed by 0.01 eV per atom on average in the coupling's effect on the formation energy.", "The hull is built from a list of measured and predicted phases of these elements, in the same method. Most of those were relaxed by a learned potential and then loosely by DFT, which in a few left the potential's cell as it was.", "The energies of the metals with a U, and of O₂, F₂ and Cl₂, each have a shift that is fitted to measured formation enthalpies.", "A label such as Cl1 counts that element's sites, in the structure's order.", "The formation energy is relative to hcp Tl, Ti's fitted energy, grey Sn and Cl₂'s fitted energy.", "Our list of phases has no other structure of this formula, so none was compared.", "In our tests on five chlorides and bromides, the gap in r²SCAN with a U was up to 1.5 eV too narrow.", "r²SCAN+U+rVV10 can choose the wrong magnetic order, or give one to a crystal that really has none.", "A U can give moments to a compound with one d electron that really has none, as it does the metal SrVO₃, and VO₂, whose ions really pair.", "With a U, an order of the d orbitals can distort a crystal far more than it really does."], "caution": "Some of these results are doubtful; see the notes after them.", "values": {"formation_energy_eV_per_atom": -1.456, "energy_above_hull_meV_per_atom": 44, "band_gap_eV": 1.62, "gap_is_direct": false, "least_direct_gap_eV": 1.68, "density_g_per_cm3": 3.71, "volume_Å3_per_atom": 29.04, "magnetic_order": "ferromagnetic", "kind_of_order_is_decided_in_this_method": false, "net_moment_μB_per_formula_unit": 1.0, "formation_energy_with_spin_orbit_eV_per_atom": -1.432, "band_gap_with_spin_orbit_eV": 1.61, "dimensions_of_bonding": 3, "is_polar": false, "nearest_neighbours_Å": {"Ti–Cl": 2.38, "Sn–Cl": 2.67, "Tl–Cl": 3.12}, "neighbours": {"Tl": "6 Cl (2 at 3.12, 2 at 3.16 and 2 at 3.23 Å) [TlCl₆ octahedron, angles 74 to 106°]", "Ti": "6 Cl (2 at 2.38, 2 at 2.47 and 2 at 2.48 Å) [TiCl₆ octahedron, angles 85 to 97°]", "Sn": "6 Cl (2 at 2.67, 2 at 2.81 and 2 at 3.00 Å)", "Cl1": "1 Ti at 2.48 Å, 1 Sn at 2.67 Å (Ti–Cl–Sn 98°) and 1 Tl at 3.16 Å", "Cl2": "1 Ti at 2.47 Å, 1 Sn at 2.81 Å and 1 Tl at 3.12 Å", "Cl3": "1 Ti at 2.38 Å, 1 Sn at 3.00 Å and 1 Tl at 3.23 Å"}, "shortest_distances_of_other_pairs_Å": {"Ti–Sn": 3.9}, "lowest_mixture_of_other_formulas": [{"formula": "TlSn2Cl5", "space_group": "I4/mcm", "share_of_atoms": 0.444, "formation_energy_eV_per_atom": -1.169, "structure_is_by_analogy": true}, {"formula": "TiCl3", "space_group": "P-1", "share_of_atoms": 0.296, "formation_energy_eV_per_atom": -1.898, "structure_is_from": "the Materials Project"}, {"formula": "Tl3Ti2Cl9", "space_group": "Cmc2_1", "share_of_atoms": 0.259, "formation_energy_eV_per_atom": -1.616, "structure_is_by_analogy": true}], "energy_above_that_mixture_meV_per_atom": 44}, "structure": {"cell": {"a": 7.5, "b": 11.019, "c": 12.665, "beta": 92.72}, "sites": [["Tl", "4a", 0, 0, 0], ["Ti", "4e", 0, 0.338, 0.25], ["Sn", "4e", 0, 0.6916, 0.25], ["Cl", "8f", 0.1443, 0.4963, 0.8557], ["Cl", "8f", 0.179, 0.1899, 0.3564], ["Cl", "8f", 0.223, 0.3327, 0.1222]], "relaxed_in": "r²SCAN+U+rVV10 (U = 1.4 eV on Ti)", "before_relaxation": {"source": "a calculated one from the Alexandria database", "space_group": "P-31c", "cell": {"a": 7.032, "c": 13.407}, "sites": [["Tl", "2b", 0, 0, 0], ["Ti", "2c", "1/3", "2/3", 0.25], ["Sn", "2d", "2/3", "1/3", 0.25], ["Cl", "12i", 0.0425, 0.3917, 0.1441]]}}, "notes_on_the_results": {"notes": ["Another state ties with parallel spins, which are shown by convention.", "The lowest orders that were compared lie within 1 meV per magnetic atom of each other, so in this method the crystal would order only below about 10 K, if at all, unless other pairs of spins couple more strongly.", "The crystal's relaxation moved far from the starting structure.", "The crystal's relaxation began in space group P-31c with 18 atoms in the primitive cell, and didn't keep that symmetry.", "Through its 6 Cl, Tl shares corners with 6 Ti and 6 Sn. Through its 6 Cl, Ti shares edges with 3 Sn, and corners with 6 Tl. Through its 6 Cl, Sn shares edges with 3 Ti, and corners with 6 Tl.", "The magnetic order is undecided, since the lowest states are too close to rank with confidence.", "The gap depends on the order: in r²SCAN+U+rVV10 and on the same k-points, another state, with opposed spins and no net moment, has a gap that is 0.15 eV wider.", "Occupations of the d shells' natural orbitals, out of 1 for each spin, with U = 1.4 eV on Ti: Ti, majority 0.99, 0.28, 0.20, 0.12, 0.11 and minority 0.24, 0.20, 0.10, 0.09, 0.06.", "The electrons with a U may settle in several states, and this is the lowest that a search found in this cell. The orbitals with a U have less symmetry than the starting structure, and the atoms were free to follow.", "The band gap is indirect, from the zone-boundary point k = (0, 1, 0) to the zone-boundary point k = (0.5, 0.5, 0). Both edges of the gap belong to the majority spin. The least direct gap within one spin lies at a point near k = (0.2, 1, −0.17). Here k is in the reciprocal axes of the conventional cell."]}, "run_times": {"relaxation_and_ground_state": ["The learned potential PET-MAD, first guess at the structure, which DFT may not use (18 atoms): 14 s on 4 vCPUs (AMD EPYC).", "Our DFT code, r²SCAN+U+rVV10 single point, 8 runs (18 atoms): from 12 s (18 k-points, light settings) to 36 s (32 k-points, spin-polarised) on 4 vCPUs, summing to 3.1 min.", "Our DFT code, r²SCAN+U+rVV10 single point, 19 runs (spin-polarised, light settings): from 7 s (18 atoms, 24 k-points) to 2.1 min (36 atoms, 54 k-points) on 16 vCPUs, summing to 10 min.", "Our DFT code, r²SCAN+U+rVV10 search for the lowest filling of the orbitals, 3 runs (18 atoms, spin-polarised, light settings): from 33 s to 9.6 min (both of those: 9 k-points) on 4 vCPUs, summing to 18 min.", "Our DFT code, r²SCAN+U+rVV10 relaxation, 4 runs (18 atoms, spin-polarised): from 25 s (96 k-points, 2 steps) to 58 s (32 k-points, 9 steps) on 16 vCPUs (Intel Xeon), summing to 2.9 min.", "Our DFT code, r²SCAN+U+rVV10 single point with band energies, 4 runs (18 atoms, spin-polarised): from 28 s (16 k-points, bands at 17 k-points) to 57 s (96 k-points, bands at 50 k-points) on 16 vCPUs (Intel Xeon), summing to 2.5 min.", "Our DFT code, r²SCAN+U+rVV10+SOC single point with band energies (18 atoms, 16 k-points, bands at 17 k-points): 46 s on 16 vCPUs (Intel Xeon).", "Together these used 5.8 vCPU-hours."]}}